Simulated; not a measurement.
{"material": "TiPdGe on 6H-SiC(000-1)", "family": "contacts to silicon carbide", "design": {"semiconductor": "6H-SiC", "face": "(000-1)", "contact": "TiPdGe"}, "name": "TiPdGe on 6H-SiC(000-1)", "semiconductor": "6H-SiC", "semiconductor_face": "(000-1)", "contact": "TiPdGe", "contact_structure": "relaxed from COD 8102974", "contact_space_group": "P-62m", "spin": "none, so any magnetic order is left out", "terminating_element": null, "segregated_element": null, "method": "Periodic cells of alternating semiconductor and contact, each with two interfaces and its own orientation of the contact, which takes the strain. The learned potential PET-MAD chose each cell's endings and arrangement. Our DFT code then relaxed all but the semiconductor's middle in r²SCAN (PAW, 480 eV). A barrier joins r²SCAN's Fermi level to the bulk's HSE06 band edges through the electrostatic potential in that middle, with spin–orbit coupling in the valence edge. It is the named face's, and the interface energy is the mean of that face's and the opposite one's. The interface energy is against the bulk semiconductor and the strained contact, whose strain energy is the learned potential's, at the chemical potentials given, which are in the middle of any range that is left free, and against the pure element for any added atoms. That with no reservoir has each cell at the potentials that favour it least, of those that the two crystals allow. A relaxation has settled once its forces are under 0.12 eV/Å and the next step promises under 0.03 eV, or once they are under 0.35 eV/Å and two steps have gained under 0.03 eV.", "check_against_measurements": {"summary": "This method failed its comparison with measurements on such contacts. Against 8 published barriers of cleanly laid or reacted contacts on bare 6H-SiC, it was 0.39 eV off (root mean square), and 0.18 eV too high on average. Seven more, on oxygen-covered 3C-SiC, were 0.71 eV too low. Over all 15, the difference between two contacts was 0.51 eV off, which is worse than the 0.41 eV of predicting none, and had the right sign in only 12 of 23 pairs that differ by 0.2 eV or more. Most compounds, and interface energies, are unchecked. The calculated gaps are 0.11 to 0.14 eV under the measured ones in Hara's thesis (Kyoto University). So these values are this method's, and aren't known to be a real contact's.", "properties": {}}, "notes": ["with one cell, the barrier is that of the arrangement found, and another search could give a different one", "on this polar face the barrier is rough, as the potential's slope in the semiconductor's middle is followed in a straight line to the face", "every interface is clean and at 0 K; the search lets the outer 3 to 4 Å of each crystal mix, which for a reactive metal can take up most or all of the contact, as that may be only 11 Å thick", "the search is short and can miss the lowest arrangement, and the barriers have no image lowering or band bending", "the k-mesh is shifted to leave out the zone's centre, so states at a band's very edge aren't sampled; a negative barrier means that the Fermi level lies in the band, and its size is rough", "VASP supplied the band edges' small steps from the k-mesh to the true extrema, and the spin–orbit shift", "the search could add or remove outer atoms, so the element that meets the contact needn't be the one that usually ends this face"], "electron_barrier_eV": 0.36, "hole_barrier_eV": 2.55, "hse06_band_gap_eV": 2.91, "interface_energy_J_per_m2": 1.23, "interface_energy_with_no_reservoir_J_per_m2": 2.8, "values_are": "means over the cells", "cells_without_a_result": 0, "barrier_standard_error_eV": 0.27, "barrier_standard_error_is": "from the 0.27 eV by which such a contact's cells usually scatter", "chemical_potentials_against_the_elements_eV": {"Si": -0.36, "C": -0.36, "Ti": -0.71, "Pd": -0.71, "Ge": -0.71}, "cells": [{"contact_face": "(0001)", "contact_strains_percent": [-6.7, -6.7], "area_angstrom2": 32.8, "formula": "C36Ge8Pd9Si36Ti13", "electron_barrier_eV": 0.36, "hole_barrier_eV": 2.55, "interface_energy_J_per_m2": 1.23, "rough_electron_barrier_at_the_opposite_face_eV": 0.92, "k_mesh": [6, 6, 1], "largest_force_eV_per_angstrom": 0.052, "relaxation_settled": true, "thickest_mixed_layer_angstrom": 0.0, "contact_atoms": 30, "contact_atoms_over_3.6_angstrom_from_the_semiconductors": 22, "structure_from_the_learned_potential": {"lattice_angstrom": [[6.153, 0.0, 0.0], [3.077, 5.329, 0.0], [-0.03, -1.72, 36.526]], "species": ["Pd", "Pd", "Ge", "Ge", "Ti", "Ti", "Ti", "Pd", "Si", "Si", "Si", "Si", "C", "C", "C", "C", "Si", "Si", "Si", "Si", "C", "C", "C", "C", "Si", "Si", "Si", "Si", "C", "C", "C", "C", "Si", "Si", "Si", "Si", "C", "C", "C", "C", "Si", "Si", "Si", "Si", "C", "C", "C", "C", "Si", "Si", "Si", "Si", "C", "C", "C", "C", "Si", "Si", "Si", "Si", "C", "C", "C", "C", "Si", "Si", "Si", "Si", "C", "C", "C", "C", "Si", "Si", "Si", "Si", "C", "C", "C", "C", "Ti", "Ti", "Ti", "Ti", "Ge", "Ge", "Pd", "Pd", "Pd", "Ti", "Ti", "Ti", "Ge", "Ge", "Ge", "Pd", "Pd", "Pd", "Ti", "Ti", "Ti", "Ge"], "cartesian_positions_angstrom": [[3.879, 4.839, -14.456], [7.708, 3.471, -14.457], [5.902, 1.796, -14.382], [3.169, 0.182, -14.373], [1.582, 0.961, -12.373], [6.082, 3.575, -12.359], [4.654, 0.795, -12.334], [3.138, 3.462, -12.202], [6.158, 1.78, -10.384], [4.567, 4.444, -10.375], [7.71, 4.399, -10.374], [3.097, 1.818, -10.366], [4.62, 0.875, -9.804], [1.551, 0.903, -9.796], [6.132, 3.56, -9.795], [3.073, 3.559, -9.649], [4.62, 0.886, -7.884], [6.148, 3.553, -7.881], [1.54, 0.895, -7.88], [3.077, 3.556, -7.814], [6.154, 5.331, -7.271], [4.622, 2.657, -7.25], [7.681, 2.664, -7.25], [6.157, 0.013, -7.249], [0.002, 0.007, -5.347], [1.534, 2.664, -5.347], [6.155, 5.33, -5.355], [4.62, 2.661, -5.348], [4.615, 0.887, -4.723], [6.153, 3.555, -4.723], [1.541, 0.888, -4.723], [3.077, 3.553, -4.729], [4.615, 0.888, -2.831], [6.153, 3.553, -2.831], [1.538, 0.888, -2.831], [3.077, 3.553, -2.831], [3.077, 1.776, -2.204], [4.615, 4.441, -2.204], [6.153, 1.776, -2.204], [7.692, 4.441, -2.204], [3.077, 1.776, -0.317], [4.615, 4.441, -0.317], [6.153, 1.776, -0.317], [7.692, 4.441, -0.317], [0.0, 0.0, 0.307], [1.538, 2.664, 0.307], [6.153, 5.329, 0.307], [4.615, 2.664, 0.307], [0.0, 0.0, 2.2], [1.538, 2.664, 2.2], [6.153, 5.329, 2.2], [4.615, 2.664, 2.2], [3.077, 1.776, 2.831], [4.615, 4.441, 2.831], [6.153, 1.776, 2.831], [7.692, 4.441, 2.831], [3.076, 1.774, 4.712], [4.615, 4.439, 4.712], [6.153, 1.774, 4.712], [7.692, 4.439, 4.712], [4.615, 0.886, 5.349], [6.153, 3.55, 5.35], [1.538, 0.886, 5.349], [3.077, 3.551, 5.349], [6.153, 3.55, 7.22], [3.076, 3.551, 7.22], [1.536, 0.884, 7.221], [4.616, 0.884, 7.221], [3.076, -0.002, 7.854], [1.539, 2.661, 7.854], [4.614, 2.661, 7.854], [-0.0, -0.003, 7.859], [6.16, 5.316, 9.726], [7.684, 2.662, 9.726], [4.623, 2.669, 9.726], [0.002, -0.004, 9.74], [6.156, 3.549, 10.391], [1.532, 0.887, 10.402], [3.084, 3.554, 10.403], [4.619, 0.877, 10.402], [3.078, 1.769, 11.81], [6.066, 1.797, 11.961], [4.683, 4.505, 11.964], [7.712, 4.347, 11.963], [6.15, -0.008, 14.007], [6.154, 3.543, 14.044], [3.836, 0.457, 14.113], [3.831, 3.085, 14.099], [1.559, 1.758, 14.104], [5.722, 1.758, 16.089], [4.833, 4.81, 16.088], [7.916, 4.052, 16.087], [3.065, 1.795, 16.13], [6.138, 3.535, 18.09], [6.169, 0.0, 18.093], [3.827, 3.089, 18.215], [3.852, 0.424, 18.063], [1.56, 1.778, 18.214], [5.796, 1.833, 20.141], [4.737, 4.772, 20.151], [7.868, 4.12, 20.133], [3.235, 1.496, 20.278]]}, "structure_relaxed_in_r2scan": {"lattice_angstrom": [[6.153, 0.0, 0.0], [3.077, 5.329, 0.0], [-0.028, -1.721, 36.445]], "species": ["Pd", "Pd", "Ge", "Ge", "Ti", "Ti", "Ti", "Pd", "Si", "Si", "Si", "Si", "C", "C", "C", "C", "Si", "Si", "Si", "Si", "C", "C", "C", "C", "Si", "Si", "Si", "Si", "C", "C", "C", "C", "Si", "Si", "Si", "Si", "C", "C", "C", "C", "Si", "Si", "Si", "Si", "C", "C", "C", "C", "Si", "Si", "Si", "Si", "C", "C", "C", "C", "Si", "Si", "Si", "Si", "C", "C", "C", "C", "Si", "Si", "Si", "Si", "C", "C", "C", "C", "Si", "Si", "Si", "Si", "C", "C", "C", "C", "Ti", "Ti", "Ti", "Ti", "Ge", "Ge", "Pd", "Pd", "Pd", "Ti", "Ti", "Ti", "Ge", "Ge", "Ge", "Pd", "Pd", "Pd", "Ti", "Ti", "Ti", "Ge"], "cartesian_positions_angstrom": [[3.907, 4.838, -14.496], [7.706, 3.474, -14.496], [5.896, 1.795, -14.365], [3.185, 0.223, -14.361], [1.569, 0.931, -12.371], [6.096, 3.605, -12.366], [4.634, 0.792, -12.338], [3.149, 3.434, -12.222], [6.158, 1.781, -10.389], [4.557, 4.435, -10.404], [7.729, 4.387, -10.405], [3.097, 1.828, -10.388], [4.623, 0.872, -9.797], [1.549, 0.902, -9.789], [6.135, 3.558, -9.791], [3.074, 3.559, -9.622], [4.619, 0.883, -7.894], [6.148, 3.553, -7.892], [1.54, 0.894, -7.889], [3.076, 3.554, -7.803], [6.154, 5.329, -7.262], [4.624, 2.655, -7.238], [7.678, 2.662, -7.236], [6.157, 0.014, -7.236], [0.001, 0.008, -5.349], [1.531, 2.662, -5.349], [6.154, 5.329, -5.36], [4.621, 2.659, -5.35], [4.613, 0.886, -4.714], [6.152, 3.555, -4.714], [1.541, 0.888, -4.714], [3.077, 3.553, -4.721], [4.615, 0.888, -2.831], [6.153, 3.553, -2.831], [1.538, 0.888, -2.831], [3.077, 3.553, -2.831], [3.077, 1.776, -2.204], [4.615, 4.441, -2.204], [6.153, 1.776, -2.204], [7.692, 4.441, -2.204], [3.077, 1.776, -0.317], [4.615, 4.441, -0.317], [6.153, 1.776, -0.317], [7.692, 4.441, -0.317], [0.0, 0.0, 0.307], [1.538, 2.664, 0.307], [6.153, 5.329, 0.307], [4.615, 2.664, 0.307], [0.0, 0.0, 2.2], [1.538, 2.664, 2.2], [6.153, 5.329, 2.2], [4.615, 2.664, 2.2], [3.077, 1.776, 2.831], [4.615, 4.441, 2.831], [6.153, 1.776, 2.831], [7.692, 4.441, 2.831], [3.077, 1.776, 4.718], [4.615, 4.441, 4.719], [6.153, 1.776, 4.719], [7.692, 4.441, 4.719], [4.614, 0.888, 5.349], [6.153, 3.552, 5.349], [1.539, 0.888, 5.349], [3.077, 3.552, 5.349], [6.153, 3.552, 7.236], [3.076, 3.553, 7.237], [1.538, 0.888, 7.237], [4.615, 0.888, 7.237], [3.077, -0.001, 7.86], [1.538, 2.664, 7.86], [4.615, 2.664, 7.86], [-0.0, -0.0, 7.852], [6.156, 5.32, 9.75], [7.682, 2.666, 9.75], [4.621, 2.671, 9.75], [-0.001, -0.001, 9.739], [6.153, 3.552, 10.387], [1.528, 0.885, 10.381], [3.079, 3.562, 10.381], [4.622, 0.88, 10.381], [3.075, 1.774, 11.787], [6.077, 1.806, 11.894], [4.678, 4.488, 11.895], [7.7, 4.36, 11.895], [6.148, 0.0, 13.96], [6.153, 3.552, 14.029], [3.838, 0.46, 14.048], [3.835, 3.099, 14.03], [1.55, 1.768, 14.032], [5.706, 1.762, 16.065], [4.829, 4.827, 16.064], [7.929, 4.048, 16.042], [3.054, 1.814, 16.061], [6.147, 3.544, 18.053], [6.158, -0.002, 18.059], [3.838, 3.095, 18.138], [3.852, 0.426, 17.947], [1.552, 1.773, 18.13], [5.764, 1.861, 20.1], [4.738, 4.821, 20.105], [7.908, 4.057, 20.091], [3.249, 1.48, 20.169]]}}], "notes_on_the_results": {"notes": ["the search could add or remove atoms at the chemical potentials given, as if from a reservoir, and the interface energy includes what that gained; had the two crystals been their only source, with pure elements left over, the same cells would give 2.80 J/m², or less if those elements reacted in turn"]}, "run_times": ["structure search with the learned potential PET-MAD, 2 runs (102 to 196 atoms): 575 to 1,298 s each on 16 vCPUs (AMD EPYC).", "r²SCAN relaxation in our DFT code (102 atoms): 527 s on 16 vCPUs (Intel Xeon).", "r²SCAN single point in our DFT code (102 atoms): 271 s on 16 vCPUs (AMD EPYC)."]}